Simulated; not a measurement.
{"material": "amorphous Zr₀.₈Sc₀.₂O₁.₉ on 4H-SiC", "family": "amorphous insulators on GaN and silicon carbide", "design": {"channel": "4H-SiC", "host": "Zr", "guest": "Sc", "share": 0.2, "nitrogen": 0}, "what": "band alignment of amorphous Zr₀.₈Sc₀.₂O₁.₉ on 4H-SiC(0001)", "method": "The line-up is the mean of 10 stacks in r²SCAN, and the insulator's edges are the median of 6 vibrating cells in dielectric-dependent PBE0. All were quenched with the learned potential PET-MAD. The channel's edges are HSE06's, with spin–orbit coupling. The code is our DFT code, but for the channel's lattice and spin–orbit shift and the permittivity, which are VASP's. The interfaces are abrupt, with no interlayer. A stack has a gap if r²SCAN gives it over 0.3 eV at its one k-point. The others are averaged in, and the barriers are unsound if they are the majority. The optical permittivity is from r²SCAN in VASP.", "check_against_measurements": {"summary": "Barriers for holes were compared with 18 photoemission values from three groups, mostly of simple oxides on GaN. A change of insulator within one group's values was 0.63 eV off, against 1.03 eV for predicting no change, but among the metal oxides alone it was hardly better than predicting no change. Barriers for electrons failed the same check (1.6 eV off, no better than no change), and oxynitrides, the interface's own dipole and the other properties are unchecked.", "properties": {"barrier for holes": {"bar": "missed, with an error in a change of 0.63 eV, where 0.5 was allowed and predicting no change gives 1.03", "least_change_taken_as_resolved": "0.65 eV"}}, "failed": {"barrier for electrons": "an error in a change of 1.63 eV, against a bar of 0.50 and 1.60 for predicting no change"}}, "known_limit": "Against 12 measured cases on GaN and SiC, ten of this method's conduction edges were within about 0.8 eV, as often high as low. MgO's was about 3 eV too low, and that of an oxide of Al and Ti 1.5 eV too high. So a change in the barrier for electrons between insulators was no better than predicting none.", "caveats": ["By our own rule, a cell is partly crystallised if its cations' strongest Bragg peak is over half a perfect crystal's. Glassy ones have 0.15 to 0.4 of it, and some lie between.", "The hybrid's gaps of these glasses can miss those of real films by about 2 eV either way. Silica's is 9.9 eV against a measured 8.9 (Afanas'ev and Stesmans, 2000), and MgO's barriers on GaN are 2.3 eV for holes and 0.1 for electrons, against a measured 1.2 and 2.8 (Supardan and colleagues, 2019)."], "percent_of_stacks_with_a_gap": 100.0, "channel_gap_ev": 3.137, "values": {"electron_barrier_ev": 0.455, "hole_barrier_ev": 2.132, "insulator_gap_ev": 5.724, "density_g_cm3": 4.965, "optical_permittivity": 4.429}, "standard_errors_of_sampling": {"electron_barrier_ev": 0.075, "hole_barrier_ev": 0.068, "insulator_gap_ev": 0.099, "density_g_cm3": 0.04, "optical_permittivity": 0.051}, "partly_crystallised_but_counted_with_the_rest": {"stacks": "0 of 10", "cells_of_the_glass": "2 of 6"}, "definitions": "The barrier for holes is the channel's valence edge less the insulator's, and that for electrons is the insulator's conduction edge less the channel's. By our own rule, the glass's valence edge passes over one filled level for every 20 anions, which in oxides usually puts it 0.2 to 0.7 eV under the highest, and with nitrogen can put it further. Its conduction edge passes over up to as many empty levels that are spread over fewer than ten atoms.", "run_times": ["r²SCAN and HSE06 on the channel's crystal in our DFT code (8 atoms): 8 s on 16 vCPUs (Intel Xeon).", "melt, quench and vibrations of the glass with PET-MAD, 6 runs (87 atoms): 1,671 to 1,768 s each on 4 vCPUs (AMD EPYC).", "r²SCAN relaxation of the glass in our DFT code, 6 runs (87 atoms): 64 to 250 s each on 16 vCPUs (AMD EPYC, Intel Xeon).", "levels of the glass in our DFT code, once with HSE06 and twice with dielectric-dependent PBE0, 6 runs (87 atoms): 143 to 413 s each on 16 vCPUs (AMD EPYC).", "melt and quench of the insulator on the channel with PET-MAD, 10 runs (267 atoms): 776 to 1,141 s each on 16 vCPUs (AMD EPYC, Intel Xeon).", "r²SCAN relaxation of the stack in our DFT code, 10 runs (363 atoms): 185 to 467 s each on 16 vCPUs (AMD EPYC, Intel Xeon)."]}